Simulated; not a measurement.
{"formula": "Tl2CrCl3F", "space_group": "Cmmm", "property": "orbital make-up of the electronic states", "method": {"name": "r²SCAN+U+rVV10 (U = 1 eV on Cr), with Löwdin's projections of the states", "program": "our DFT code", "known_error": "In our tests on eleven compounds of Cr to Ni, VASP's U, which acts on other orbitals than our DFT code's, gave the d states 1 to 9 points more of the valence edge, in one made the lowest empty state another band's, and moved the d states' centre up by up to 0.4 eV and the anion's p down by up to 0.6 in the five where those were compared, while another choice of orbitals often changes a share by 10 to 60% of itself."}, "notes": ["Our DFT code projects the states on free atoms' orbitals, made orthogonal by Löwdin's method, and our own script averages over energy, so counts and shares are approximate.", "A shell's centre is the mean energy of the middle 80% of its filled states, over all its element's atoms, and its marks are the means around their 10% and 90% points. Its count includes its share of the bonds, so a formally empty shell has one too.", "What a shell has below the lowest energy that is counted, as in the 2s bands of N, O and F, is left out, so its count can be short.", "Energies are from the valence-band top, and states are counted down to −12 eV, or −17 for Tl 6s. A shell may have gaps between its marks, so its centre is a mean and needn't be a level. Weight in a distant band can pull a mark far out, and the centre too.", "The U lowers the filled states of the shell that it acts on and raises the empty ones, so these figures depend on its size.", "The shares of the highest filled and the lowest empty state are means over any states that are degenerate with them. Those within 0.3 eV can differ, since a flatter band nearby can outweigh that state.", "The rest of the states lies in shells that aren't named, such as most elements' outer s, or in no orbital, as between the atoms. Most metals' empty p shells aren't projected on, so their neighbours' counts and shares take in part of that weight.", "These states are calculated without spin–orbit coupling, which would split Tl 6p.", "The remaining notes are on the crystal's structure and ground state.", "In our tests on five chlorides and bromides, the gap in r²SCAN with a U was up to 1.5 eV too narrow. We have tested no fluoride, whose gap may be several eV too narrow.", "With spin–orbit coupling a gap in r²SCAN+U+rVV10 is usually too narrow, so it needn't be nearer the real one than the gap without.", "r²SCAN+U+rVV10 can choose the wrong magnetic order, or give one to a crystal that really has none.", "With a U, an order of the d orbitals can distort a crystal far more than it really does."], "caution": "The crystal's structure or ground state is in some doubt; see the notes after the results.", "values": {"filled_shells": {"Tl 6s": {"electrons_per_atom": 1.9, "centre_eV": -4.9, "lower_mark_eV": -6.7, "upper_mark_eV": -2.4}, "Tl 6p": {"electrons_per_atom": 0.6, "centre_eV": -4.52, "lower_mark_eV": -6.3, "upper_mark_eV": -2.8}, "Cr 3d": {"electrons_per_atom": 4.4, "centre_eV": -1.8, "lower_mark_eV": -5.5, "upper_mark_eV": -0.2}, "Cl 3p": {"electrons_per_atom": 5.5, "centre_eV": -3.8, "lower_mark_eV": -5.6, "upper_mark_eV": -2.5}, "F 2p": {"electrons_per_atom": 5.7, "centre_eV": -5.96, "lower_mark_eV": -7.3, "upper_mark_eV": -4.0}}, "shares_within_0.3_eV_of_the_valence_band_top_percent": {"Cr 3d": 72, "Cl 3p": 21, "Tl 6p": 1, "the rest": 6}, "shares_within_0.3_eV_of_the_conduction_band_bottom_percent": {"Tl 6p": 67, "Cr 3d": 15, "Cl 3p": 3, "F 2p": 1, "Tl 6s": 1, "the rest": 14}, "shares_of_the_highest_filled_state_percent": {"Cr 3d": 70, "Cl 3p": 24, "Tl 6p": 1, "F 2p": 1, "the rest": 5}, "shares_of_the_lowest_empty_state_percent": {"Tl 6p": 68, "Cr 3d": 12, "Cl 3p": 1, "the rest": 18}}, "structure": {"cell": {"a": 5.339, "b": 15.396, "c": 3.92}, "sites": [["Tl", "4i", 0, 0.1586, 0], ["Cr", "2c", 0.5, 0, 0.5], ["Cl", "2d", 0, 0, 0.5], ["Cl", "4j", 0, 0.339, 0.5], ["F", "2b", 0.5, 0, 0]], "relaxed_in": "r²SCAN+U+rVV10 (U = 1 eV on Cr)", "starting_structure": "a calculated one from the Alexandria database"}, "ground_state": {"method": "r²SCAN+U+rVV10", "program": "our DFT code", "energy_above_hull_meV_per_atom": 0, "magnetic_order": "antiferromagnetic"}, "notes_on_the_results": {"notes": ["The remaining notes are on the crystal's structure and ground state.", "The crystal's relaxation began in space group Immm with 7 atoms in the primitive cell, and didn't keep that symmetry.", "The lowest calculated mixture of competing phases rests on the fitted energy of Cr, with which that metal's compounds are usually off by 0.1 eV for each of its atoms, and seldom by over 0.3. Alloys and other metal-rich compounds of Cr are left out in r²SCAN+U+rVV10, and one of them might lower the mixture.", "The electrons with a U may settle in several states, and this is the lowest that a search found in this cell."]}, "run_times": {"this_property": ["Our DFT code, r²SCAN+U+rVV10 single point with density of states (14 atoms, 4×4×4 k-mesh, 648-point k-mesh for the density of states, spin-polarised): 95 s on 16 vCPUs (Intel Xeon)."]}}